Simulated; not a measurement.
{"subject": "A step of wet etching: the Si–Si bond of SiH(OH)–SiH₂ in the ring SiH(OH)(SiH₂)₅, attacked in water by HO₂⁻, as an oxidant, with 3 further water molecules", "context": "The cluster is a free molecule that stands for one site of amorphous silicon, with no lattice to hold it. The etchant is met in the SC-1 clean. Clusters and etchants are crossed systematically, so this needn't be a workable etch, and one step's rate isn't a film's etch rate.", "cluster_smiles": "O[SiH:1]1[SiH2][SiH2][SiH2][SiH2][SiH2:2]1", "etchant_smiles": "[O-:3][OH:4]", "numbered_atoms": "1 is the centre, 2 leaves it, and 3 or an atom like it attacks, and parts from 4. Protons on N, O, S and halogens are free to move, so the names are of the starting forms.", "total_charge": -1, "method": {"search": "A learned potential (OrbMol-v2), with a correction for the solvent that we fitted to DFT, searched at random for the complexes, intermediates and saddles, with protons passing directly or by way of the other molecules. It kept only paths on which the named etchant breaks the named bond, though a water may bind the centre too, and which leave the cluster's other bonds whole. So an attack by another of the molecules, on another bond or on a capping group may be faster. Most of that search ran on a quicker network that we taught to copy the potential, which then refined the lowest. All structures are closed shells, so no path by way of radicals, or of the solid's own electrons and holes, was searched.", "structures_and_vibrations": "B3LYP-D4 in PySCF, in a C-PCM continuum of water with SMD's radii (but at least 2 Å for metals), then converged the lowest candidates, followed each saddle downhill to both its ends by relaxations in short steps, and gave the vibrations, by differences of its forces. Its basis is def2-SVP on H to F, and def2-TZVP on heavier atoms without the main groups' f functions, with diffuse functions on N, chalcogens and halogens. Every structure, vibration and energy here is from DFT or beyond. ", "energies": "Final energies are single points by PySCF, in the def2-TZVPD basis with density fitting, in SMD's continuum of water at 25 °C, with SMD18's radii for Br and I and at least 2 Å for each metal. Elements past Kr have def2's scalar-relativistic core potentials, and there is no other relativity, no spin–orbit coupling and no counterpoise correction. The second continuum is C-PCM, with 1.2 times the van der Waals radii (1.32 Å for H, and at least 2.4 Å for metals) and no surface tensions. The values in a vacuum are on the same structures. There most ions with two or more negative charges don't bind their last electrons, which only the basis holds in. CCSD(T) is a composite estimate of its basis limit in a vacuum, with ωB97M-V's solvation energy added: Hartree–Fock in quadruple zeta, MP2's correlation extrapolated from triple and quadruple zeta (both by PySCF), and Psi4's DLPNO-CCSD(T) less its local MP2 in triple zeta, with its normal cut-offs, but for a tight one on pairs and looser ones on triples. The bases are jun-cc-pV(n+d)Z for H, B to F and Al to Cl, cc-pwCVnZ for the d block, and aug-cc-pwCVnZ less its highest diffuse shell for the heavier p block, with core potentials from Cu on. The d block's outer cores and the heavier p block's d shells are correlated, and other cores are frozen. On 14 small reactions of ours, the local approximation was 0.014 eV (0.6% of their mean size) from canonical CCSD(T) on average, and at most 0.04 eV (3%), and bound every complex a little too weakly.", "charges_and_bond_orders": "Charges, Wiberg's bond orders (both in intrinsic atomic orbitals) and frontier levels are ωB97M-V's in SMD. Atoms are numbered by their lines in that point's own structure, and angles are in degrees.", "free_energies": "A free energy adds to each method's energy the zero-point and thermal terms of a rigid rotor and harmonic oscillator, with Grimme's free-rotor entropy for soft modes, at 1 mol/L. Each state is the lowest arrangement that was found for it, with no symmetry number or entropy of conformers, so values are for one bond. Changes of conformer and of hydrogen bonds, the moves of protons away from an intermediate's centre or within the reactants' and products' complexes, and a metal's uptake of water are all taken to be fast.", "barriers_and_rates": "The barrier is the largest rise in free energy along the path, from the separate reactants, their complex, or any intermediate that is reached before that rise's top. B3LYP-D4, with estimated thermal terms, judges which minima off the path are so reached. But where such a minimum seemed deep enough to raise the barrier, and its way in lay within about 30 kJ/mol of that top, ωB97M-V at 25 °C settles it for all methods. Every method's barrier is along the path that is lowest by ωB97M-V, which needn't be its own lowest. Rates are Eyring's, with no tunnelling or recrossing. The continuum is that of pure water at 25 °C at every temperature, which is a rough stand-in for a hot or concentrated bath, and its own entropy is counted in the energy. Bringing molecules together costs a gas's entropy here, so a barrier from the separate reactants probably grows too fast with temperature, by roughly 15 kJ/mol in 100 K, and these rates give no reliable activation energy."}, "known_errors": "These calculations missed their check against measurements, in every method. On 31 measured rates of molecules in water, ωB97M-V's barriers are 13 kJ/mol (17%) off on average, which is over a hundredfold in rate. It orders 49 of 53 clearly different pairs of molecules' rates rightly, but its differences are about as far off as the measured ones are large. Against 19 etch rates of Si, Ge and their compounds, each taken as one site's barrier, it's 27 kJ/mol (30%) off, and orders only 16 of 21 clear pairs rightly, so it doesn't predict selectivities. Its 22 activation energies are 30 kJ/mol (51%) too low on average. No molecule tested an oxidation, fluoride's attack on Si, or any bond of Si or Ge but Si–O, and nothing tested HfO₂, ZrO₂, a low-k film or any III–V compound but AlN. For Si–Si and Si–H bonds, ωB97M-V's barriers are 4 kJ/mol (5%) off on average against five etch rates of silicon, in baths with no oxidant. In our oxidations by peroxides, ωB97M-V is on average 14 kJ/mol (about 12% of the barrier) above CCSD(T) at 100 highest saddles whose O–O is over 1.7 Å, by up to 49, but on average level with it at 292 shorter ones. So a barrier with a long O–O is probably too high, and its choice between two mechanisms with unlike O–O lengths is unreliable. The products' complex is the lowest oxidised form that was found, which may lie further steps beyond the last saddle. In our own tests, three new searches in place of the one, with an earlier and less thorough way of following them up, moved 102 barriers by 4 kJ/mol (6%) on average, 13 of them by over 10, and by at most 26. Converging and vibrating the structures again in a triple-zeta basis on every atom moved 21 smaller cases' barriers by 1.2 kJ/mol (1.4%) on average, and by at most 4. The forces leave out the grid's response. Adding it, on a finer grid, moved 34 structures' free energies by 0.3 kJ/mol on average (0.4% of a typical barrier), and by at most 3.", "separate_reactants": {"about": "The zero of every level is the cluster alone at 1 mol/L, and the etchant together with its waters at 1 mol/L, each in the continuum. The etchant's waters are arranged as in a further search, for forms with fewer hydrogen bonds, whose softer vibrations lower the free energy. ", "cluster": {"centre": "Si2", "centre's_charge": 0.71, "centre's_neighbours": [{"atoms": "Si2–Si7", "group": "SiH₂(Si), which leaves", "length_ang": 2.347, "bond_order": 0.97, "charge": 0.19}, {"atoms": "Si2–O1", "group": "OH", "length_ang": 1.676, "bond_order": 0.74, "charge": -0.91, "hydrogen_bonds_accepted": 0, "angle_from_the_leaving_atom": 105}, {"atoms": "Si2–Si3", "group": "SiH₂(Si)", "length_ang": 2.355, "bond_order": 0.95, "charge": 0.17, "angle_from_the_leaving_atom": 110}, {"atoms": "Si2–H9", "group": "H", "length_ang": 1.492, "bond_order": 0.91, "charge": -0.15, "angle_from_the_leaving_atom": 111}], "highest_filled_eV": -9.271, "lowest_empty_eV": 0.668}, "etchant_with_its_waters": {"molecules": "HO₂⁻ + 3 H₂O", "highest_filled_eV": -8.871, "imaginary_modes_counted_as_real_per_cm": ["54i"]}}, "mechanism": "oxidation in several steps", "lowest_path_found": [{"point": "the reactants' complex", "molecules": "Si₆H₁₁O⁻ + H₂O₂ + 3 H₂O", "free_energy_at_25_C_kJ_per_mol": {"ωB97M-V": 1.8, "PBE0-D3(BJ)": -3.9, "r²SCAN-D4": -7.4, "LC-ωPBE-D3(BJ)": 6.2, "ωB97M-V in C-PCM": -3.3}, "energy_without_thermal_terms_by_ωB97M-V_kJ_per_mol": -76.0, "centre": "Si2", "centre's_charge": 0.74, "centre's_neighbours": [{"atoms": "Si2–Si7", "group": "SiH₂(Si), which leaves", "length_ang": 2.362, "bond_order": 0.93, "charge": 0.14}, {"atoms": "Si2–O1", "group": "O", "length_ang": 1.619, "bond_order": 0.89, "charge": -1.01, "hydrogen_bonds_accepted": 3, "angle_from_the_leaving_atom": 113}, {"atoms": "Si2–Si3", "group": "SiH₂(Si)", "length_ang": 2.362, "bond_order": 0.93, "charge": 0.14, "angle_from_the_leaving_atom": 107}, {"atoms": "Si2–H14", "group": "H", "length_ang": 1.502, "bond_order": 0.88, "charge": -0.18, "angle_from_the_leaving_atom": 106}], "imaginary_modes_counted_as_real_per_cm": ["12i"]}, {"point": "saddle 1", "what": "Between the two ends of its descents, Si2–O8 forms.", "unstable_mode_per_cm": "63i", "that_mode_mostly_changes": ["Si2–O8"], "free_energy_at_25_C_kJ_per_mol": {"ωB97M-V": 32.8, "PBE0-D3(BJ)": 37.5, "r²SCAN-D4": 30.8, "LC-ωPBE-D3(BJ)": 40.9, "ωB97M-V in C-PCM": 29.4}, "energy_without_thermal_terms_by_ωB97M-V_kJ_per_mol": -45.3, "centre": "Si2", "centre's_charge": 0.72, "centre's_neighbours": [{"atoms": "Si2–Si7", "group": "SiH₂(Si), which leaves", "length_ang": 2.348, "bond_order": 0.94, "charge": 0.16}, {"atoms": "Si2–O1", "group": "OH", "length_ang": 1.682, "bond_order": 0.74, "charge": -0.88, "hydrogen_bonds_accepted": 1, "angle_from_the_leaving_atom": 122}, {"atoms": "Si2–Si3", "group": "SiH₂(Si)", "length_ang": 2.35, "bond_order": 0.95, "charge": 0.18, "angle_from_the_leaving_atom": 112}, {"atoms": "Si2–O8", "group": "O(O)", "length_ang": 2.491, "bond_order": 0.13, "charge": -0.55, "hydrogen_bonds_accepted": 2, "angle_from_the_leaving_atom": 79}, {"atoms": "Si2–H14", "group": "H", "length_ang": 1.509, "bond_order": 0.85, "charge": -0.2, "angle_from_the_leaving_atom": 100}]}, {"point": "intermediate 1", "what": "an adduct", "molecules": "Si₆H₁₃O₃⁻ + 3 H₂O", "free_energy_at_25_C_kJ_per_mol": {"ωB97M-V": 11.1, "PBE0-D3(BJ)": 16.2, "r²SCAN-D4": 6.5, "LC-ωPBE-D3(BJ)": 29.7, "ωB97M-V in C-PCM": 1.2}, "energy_without_thermal_terms_by_ωB97M-V_kJ_per_mol": -69.9, "centre": "Si2", "centre's_charge": 0.93, "centre's_neighbours": [{"atoms": "Si2–Si7", "group": "SiH₂(Si), which leaves", "length_ang": 2.377, "bond_order": 0.85, "charge": 0.1}, {"atoms": "Si2–O1", "group": "OH", "length_ang": 1.692, "bond_order": 0.69, "charge": -0.93, "hydrogen_bonds_accepted": 0, "angle_from_the_leaving_atom": 122}, {"atoms": "Si2–Si3", "group": "SiH₂(Si)", "length_ang": 2.491, "bond_order": 0.73, "charge": 0.03, "angle_from_the_leaving_atom": 91}, {"atoms": "Si2–O8", "group": "O(O)", "length_ang": 1.848, "bond_order": 0.45, "charge": -0.56, "hydrogen_bonds_accepted": 1, "angle_from_the_leaving_atom": 84}, {"atoms": "Si2–H14", "group": "H", "length_ang": 1.5, "bond_order": 0.84, "charge": -0.21, "angle_from_the_leaving_atom": 121}]}, {"point": "saddle 2", "what": "Between the two ends of its descents, Si7–O8 forms, Si2–Si7 breaks, O8–O9 breaks and H13 moves from O1 to O9.", "unstable_mode_per_cm": "436i", "that_mode_mostly_changes": ["O8–O9", "Si7–O8"], "free_energy_at_25_C_kJ_per_mol": {"ωB97M-V": 29.7, "PBE0-D3(BJ)": 24.2, "r²SCAN-D4": -7.2, "LC-ωPBE-D3(BJ)": 60.2, "ωB97M-V in C-PCM": 20.5}, "energy_without_thermal_terms_by_ωB97M-V_kJ_per_mol": -49.0, "centre": "Si2", "centre's_charge": 0.94, "centre's_neighbours": [{"atoms": "Si2–Si7", "group": "SiH₂(Si), which leaves", "length_ang": 2.529, "bond_order": 0.62, "charge": 0.09}, {"atoms": "Si2–O1", "group": "OH", "length_ang": 1.736, "bond_order": 0.58, "charge": -0.91, "hydrogen_bonds_accepted": 1, "angle_from_the_leaving_atom": 163}, {"atoms": "Si2–Si3", "group": "SiH₂(Si)", "length_ang": 2.353, "bond_order": 0.91, "charge": 0.13, "angle_from_the_leaving_atom": 93}, {"atoms": "Si2–O8", "group": "O(O)", "length_ang": 1.734, "bond_order": 0.61, "charge": -0.58, "hydrogen_bonds_accepted": 1, "angle_from_the_leaving_atom": 71}, {"atoms": "Si2–H14", "group": "H", "length_ang": 1.504, "bond_order": 0.83, "charge": -0.21, "angle_from_the_leaving_atom": 88}], "other_changing_bonds": [{"atoms": "Si7–O8", "length_ang": 2.569, "bond_order": 0.14}, {"atoms": "O8–O9", "length_ang": 1.627, "bond_order": 0.81}]}, {"point": "the products' complex", "molecules": "Si₆H₁₁O₂⁻ + 4 H₂O", "free_energy_at_25_C_kJ_per_mol": {"ωB97M-V": -516.3, "PBE0-D3(BJ)": -492.9, "r²SCAN-D4": -508.1, "LC-ωPBE-D3(BJ)": -501.8, "ωB97M-V in C-PCM": -520.5}, "energy_without_thermal_terms_by_ωB97M-V_kJ_per_mol": -592.1, "centre": "Si2", "centre's_charge": 1.23, "centre's_neighbours": [{"atoms": "Si2–Si7", "group": "SiH₂(O)(Si), which leaves", "length_ang": 3.143, "bond_order": 0, "charge": 0.87}, {"atoms": "Si2–O1", "group": "O", "length_ang": 1.6, "bond_order": 0.93, "charge": -1.03, "hydrogen_bonds_accepted": 3}, {"atoms": "Si2–Si3", "group": "SiH₂(Si)", "length_ang": 2.361, "bond_order": 0.89, "charge": 0.11}, {"atoms": "Si2–O8", "group": "O(Si)", "length_ang": 1.666, "bond_order": 0.68, "charge": -1.01, "hydrogen_bonds_accepted": 0}, {"atoms": "Si2–H14", "group": "H", "length_ang": 1.495, "bond_order": 0.84, "charge": -0.22}], "imaginary_modes_counted_as_real_per_cm": ["41i"]}], "barrier": {"at_25_C_kJ_per_mol": {"ωB97M-V": 32.8, "PBE0-D3(BJ)": 41.4, "r²SCAN-D4": 38.2, "LC-ωPBE-D3(BJ)": 60.2, "ωB97M-V in C-PCM": 32.7}, "range_over_the_methods_kJ_per_mol": 27.5, "that_range_as_percent_of_ωB97M-V's_barrier": 84, "by_ωB97M-V_it_runs": "from the separate reactants to saddle 1", "its_parts_by_ωB97M-V_kJ_per_mol": {"energy_in_a_vacuum": -124.3, "the_continuum": 79.1, "zero_point_energy": 15.6, "thermal_enthalpy": -4.5, "minus_T_times_entropy": 67.1}, "the_same_rise_by_the_structures'_B3LYP-D4_kJ_per_mol": 44.5}, "rates": [{"celsius": 25, "barrier_by_ωB97M-V_kJ_per_mol": 32.8, "log10_of_the_rate_per_second_with_1_mol_per_L_of_etchant": {"ωB97M-V": 7.0, "PBE0-D3(BJ)": 5.5, "r²SCAN-D4": 6.1, "LC-ωPBE-D3(BJ)": 2.2, "ωB97M-V in C-PCM": 7.1}, "log10_of_the_dilute_rate_constant_from_the_separate_reactants_by_ωB97M-V_L_per_mol_s": 7.0}, {"celsius": 80, "barrier_by_ωB97M-V_kJ_per_mol": 44.9, "log10_of_the_rate_per_second_with_1_mol_per_L_of_etchant": {"ωB97M-V": 6.2, "PBE0-D3(BJ)": 5.5, "r²SCAN-D4": 6.5, "LC-ωPBE-D3(BJ)": 2.2, "ωB97M-V in C-PCM": 6.7}}], "net_reaction": {"about": "That bond's reaction with the neutral reagent, between separate molecules in the continuum with no explicit water, each at 1 mol/L but for water, which is pure. The path's own products may differ from these, as by taking up water. Against eight measured equilibria, ωB97M-V's net reactions are 28 kJ/mol (109%) too favourable for the four in which HF replaces a borate's OH, and 6 (47%) off on average for the rest.", "smiles": "OO + O[SiH]1[SiH2][SiH2][SiH2][SiH2][SiH2]1 >> O + O[SiH]1O[SiH2][SiH2][SiH2][SiH2][SiH2]1", "free_energy_at_25_C_kJ_per_mol": {"ωB97M-V": -514.1, "PBE0-D3(BJ)": -488.3, "r²SCAN-D4": -502.9, "LC-ωPBE-D3(BJ)": -503.4, "CCSD(T)": -521.2, "ωB97M-V in C-PCM": -515.5}, "energy_without_thermal_terms_by_ωB97M-V_kJ_per_mol": -531.9}, "other_saddles_or_held_points": {"about": "These are the structures' own B3LYP-D4 energies, with no thermal terms, above the reactants' complex. None is on the paths above.", "list": [{"between": ["the reactants' complex", "an intermediate with the bond whole"], "is_a_saddle": true, "energy_kJ_per_mol": 43.0, "changing_bonds_ang": ["Si–O 2.53"]}, {"between": ["intermediate 1", "an intermediate with the bond whole"], "is_a_saddle": true, "energy_kJ_per_mol": 57.0, "changing_bonds_ang": ["Si–O 3.00", "Si–O 2.25"]}, {"between": ["the products' complex", "an intermediate with the bond whole"], "is_a_saddle": true, "energy_kJ_per_mol": 66.2, "changing_bonds_ang": ["Si–Si 2.43", "Si–O 2.53", "O–O 1.63"]}, {"between": ["the reactants' complex", "the products' complex"], "is_a_saddle": true, "energy_kJ_per_mol": 76.9, "changing_bonds_ang": ["Si–Si 2.47", "Si–O 2.56", "O–O 1.65"]}]}, "starts_in_the_search": 9065, "series": ["SiH(OH) in a ring of SiH₂, in which what changes is the ring's size", "SiH(OH)–SiH₂ in the ring SiH(OH)(SiH₂)₅ with each etchant"], "structures_ang": {"the separate cluster": ["O 2.483 -0.339 1.114", "Si 2.031 -0.106 -0.483", "Si 0.535 -1.789 -1.171", "Si -1.268 -1.851 0.333", "Si -2.353 0.231 0.339", "Si -0.854 1.923 0.979", "Si 0.951 1.977 -0.522", "H 2.892 -1.185 1.354", "H 3.239 -0.104 -1.359", "H 1.214 -3.115 -1.232", "H 0.030 -1.465 -2.534", "H -2.225 -2.936 -0.023", "H -0.749 -2.132 1.701", "H -3.530 0.206 1.253", "H -2.848 0.522 -1.035", "H -1.545 3.243 1.021", "H -0.342 1.631 2.346", "H 1.898 3.077 -0.181", "H 0.439 2.212 -1.900"], "the reactants' complex": ["O 0.897 0.450 1.046", "Si -0.575 0.233 1.685", "Si -2.195 1.459 0.481", "Si -2.226 0.733 -1.751", "Si -2.867 -1.525 -1.813", "Si -1.404 -2.855 -0.543", "Si -1.264 -2.026 1.650", "O 4.000 0.434 1.861", "O 3.092 -0.690 1.775", "O 1.713 2.884 0.402", "O 1.748 -0.370 -1.336", "O 3.804 1.397 -0.686", "H 4.037 0.760 0.920", "H -0.652 0.679 3.117", "H -3.562 1.249 1.044", "H -1.923 2.926 0.525", "H -3.155 1.546 -2.588", "H -0.866 0.870 -2.345", "H -4.233 -1.636 -1.227", "H -2.943 -2.020 -3.217", "H -0.060 -2.844 -1.181", "H -1.887 -4.267 -0.552", "H -0.347 -2.896 2.445", "H -2.621 -2.150 2.261", "H 2.199 -0.249 1.552", "H 1.348 1.984 0.663", "H 1.087 3.230 -0.252", "H 1.333 -0.086 -0.470", "H 1.155 -0.027 -2.021", "H 3.194 0.717 -1.058", "H 3.172 2.091 -0.386"], "saddle 1": ["O 0.107 2.640 0.790", "Si -0.445 1.371 -0.165", "Si 0.892 0.817 -2.017", "Si 0.349 -1.346 -2.757", "Si -1.987 -1.439 -2.972", "Si -2.976 -1.362 -0.832", "Si -1.459 -0.531 0.766", "O 1.488 0.327 1.010", "O 2.486 1.380 1.196", "O 0.801 0.038 3.538", "O -0.723 2.379 3.527", "O 2.880 -1.842 0.431", "H 1.033 2.483 1.080", "H -1.645 2.048 -0.780", "H 2.349 0.927 -1.723", "H 0.623 1.727 -3.171", "H 1.027 -1.668 -4.045", "H 0.776 -2.365 -1.757", "H -2.425 -0.253 -3.762", "H -2.428 -2.656 -3.709", "H -3.414 -2.739 -0.463", "H -4.197 -0.509 -0.885", "H -0.504 -1.628 1.077", "H -2.205 -0.217 2.018", "H 2.961 1.390 0.346", "H 1.620 0.099 4.050", "H 1.085 0.115 2.572", "H -0.562 2.610 2.590", "H -0.199 1.552 3.636", "H 2.333 -1.024 0.636", "H 2.357 -2.324 -0.226"], "intermediate 1": ["O 1.257 1.297 -0.282", "Si 0.316 0.779 -1.590", "Si -1.091 2.799 -1.211", "Si -1.854 3.045 1.005", "Si -3.082 1.157 1.671", "Si -1.941 -0.784 1.012", "Si -1.562 -0.651 -1.307", "O 1.234 -0.811 -1.796", "O 2.668 -0.673 -2.093", "O 1.153 -3.188 -0.525", "O 2.196 -2.494 1.872", "O 3.316 -0.418 0.546", "H 1.973 0.701 0.025", "H 0.728 1.241 -2.957", "H -2.326 2.924 -2.060", "H -0.355 4.084 -1.488", "H -2.681 4.263 1.274", "H -0.684 3.138 1.929", "H -4.402 1.154 0.974", "H -3.367 1.161 3.137", "H -2.724 -1.999 1.385", "H -0.642 -0.872 1.736", "H -1.514 -2.042 -1.855", "H -2.780 -0.023 -1.900", "H 3.061 -0.640 -1.186", "H 1.124 -2.314 -1.002", "H 0.245 -3.526 -0.548", "H 2.810 -3.189 2.151", "H 1.771 -2.838 1.043", "H 3.001 -1.169 1.114", "H 4.152 -0.110 0.926"], "saddle 2": ["O 1.423 1.391 -1.664", "Si -0.065 0.678 -1.126", "Si -1.193 2.542 -0.236", "Si -0.924 2.513 2.100", "Si -2.432 0.952 2.992", "Si -2.115 -1.165 2.024", "Si -1.810 -0.951 -0.292", "O 0.655 -0.333 0.085", "O 2.174 0.051 0.521", "O 1.238 -3.070 -0.134", "O 3.478 -1.778 -1.185", "O 2.715 -0.266 -3.400", "H 2.082 1.372 -0.942", "H -0.495 0.336 -2.526", "H -2.662 2.488 -0.497", "H -0.720 3.855 -0.771", "H -1.172 3.853 2.707", "H 0.471 2.128 2.454", "H -3.807 1.430 2.664", "H -2.337 0.892 4.480", "H -3.257 -2.041 2.427", "H -0.891 -1.764 2.630", "H -1.636 -2.335 -0.841", "H -3.119 -0.491 -0.868", "H 2.678 -0.588 -0.043", "H 0.583 -3.509 -0.697", "H 0.913 -2.147 -0.041", "H 3.213 -1.341 -2.028", "H 2.753 -2.407 -0.980", "H 2.210 0.380 -2.841", "H 2.050 -0.675 -3.974"], "the products' complex": ["O 0.557 0.464 -1.396", "Si -0.953 0.992 -1.417", "Si -1.395 2.531 0.318", "Si -0.825 1.731 2.453", "Si -1.754 -0.370 2.933", "Si -1.052 -2.003 1.396", "Si -2.265 -1.744 -0.599", "O -2.064 -0.235 -1.229", "O 2.491 0.919 0.331", "O 3.398 -1.702 -0.098", "O 2.273 1.246 -3.298", "O 1.281 -2.032 -1.912", "H 1.703 0.781 -0.279", "H -1.321 1.614 -2.726", "H -2.846 2.880 0.351", "H -0.653 3.809 0.101", "H -1.249 2.704 3.501", "H 0.656 1.603 2.563", "H -3.240 -0.280 2.880", "H -1.380 -0.769 4.320", "H -1.331 -3.360 1.949", "H 0.412 -1.890 1.168", "H -1.889 -2.768 -1.608", "H -3.712 -1.917 -0.300", "H 2.108 1.055 1.210", "H 3.163 -0.777 0.144", "H 2.709 -1.931 -0.762", "H 1.627 0.972 -2.588", "H 3.024 1.617 -2.813", "H 0.965 -1.093 -1.755", "H 1.560 -2.049 -2.839"]}, "run_times": ["search by a learned potential (OrbMol-v2) plus a model of solvation (31 atoms): 803 s on 32 vCPUs (Intel Xeon).", "convergence of saddles, with the descents to their ends, by B3LYP-D4 in C-PCM water, in PySCF, 6 runs (31 atoms): 731 to 1,779 s each on 16 vCPUs (AMD EPYC, Intel Xeon).", "relaxation of the lowest candidates by B3LYP-D4 in C-PCM water, in PySCF, 3 runs (31 atoms): 652 to 843 s each on 16 vCPUs (AMD EPYC, Intel Xeon).", "vibrations by B3LYP-D4 in C-PCM water, in PySCF, 5 runs (31 atoms): 899 to 1,711 s each on 32 vCPUs (AMD EPYC).", "def2-TZVPD single points in PySCF, in four functionals in SMD water, and in ωB97M-V also in C-PCM and a vacuum, 9 runs (31 atoms): 571 to 1,084 s each on 8 vCPUs (AMD EPYC, Intel Xeon).", "search by a learned potential (OrbMol-v2) plus a model of solvation, 3 runs (12 to 20 atoms): 149 to 329 s each on 16 vCPUs (AMD EPYC).", "relaxation of the lowest candidates by B3LYP-D4 in C-PCM water, in PySCF, 2 runs (19 to 20 atoms): 246 to 285 s each on 8 vCPUs (AMD EPYC).", "vibrations by B3LYP-D4 in C-PCM water, in PySCF, 2 runs (19 to 20 atoms): 294 to 507 s each on 16 vCPUs (AMD EPYC, Intel Xeon).", "relaxation of the lowest candidates by B3LYP-D4 in C-PCM water, in PySCF, 3 runs (3 to 12 atoms): 17 to 139 s each on 4 vCPUs (AMD EPYC).", "vibrations by B3LYP-D4 in C-PCM water, in PySCF, 3 runs (3 to 12 atoms): 7 to 170 s each on 4 vCPUs (AMD EPYC).", "search by a learned potential (OrbMol-v2) plus a model of solvation, 2 runs (3 to 4 atoms): 10 to 60 s each on 4 vCPUs (AMD EPYC).", "def2-TZVPD single points in PySCF, in four functionals in SMD water, and in ωB97M-V also in C-PCM and a vacuum, 5 runs (3 to 20 atoms): 18 to 380 s each on 4 vCPUs (AMD EPYC, Intel Xeon)."]}